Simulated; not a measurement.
{"material": "amorphous Si₄₃N₃₁H₂₆ at 2.597 g/cm³", "family": "covalent amorphous films", "design": {"base": "Si", "second": "N", "second_percent": 31, "third": "H", "third_percent": 26, "fourth": null, "fourth_percent": 0, "packing": 102}, "nominal_atomic_percent": {"H": 26.0, "N": 31.0, "Si": 43.0}, "method": "One cell of this glass, which learned potentials quenched from the melt and DFT then relaxed. One cell's values scatter about the glass's. Springs hindered gas molecules from forming while it was hot, and where there is Si they also hinder any O from bonding to C or H. The density is an input. So fast a quench leaves far more dangling bonds than a real film has, and the composition may really crystallise or unmix. VASP then calculated the cells in r²SCAN+rVV10 at one k-point, without spin. A cell counts as relaxed if no force is over 0.15 eV/Å. A learned potential proposes how the ions follow a strain or a field, and directions in which it slides are pinned. That can leave one cell's modulus a fifth too high. The moduli are Voigt's averages, an upper bound. Neighbours are counted within 0.4 Å of the sum of their covalent radii but not across four-membered rings, and their means are over the atoms other than hydrogen. The mean bond length averages each kind of bond's median, and leaves out bonds to hydrogen. The formation energy is from the elements' crystals and molecules, whose runs had their own cutoff and k-meshes, with no correction. The electrons' responses are plain r²SCAN's. The spectrum is of independent electrons on a finer mesh, with the empty bands raised by HSE06's shift. The index is at 633 nm, from ε∞ in a finite field, with that spectrum's dispersion. A defect's absorption can pull a cell's index below √ε∞.", "check_against_measurements": {"summary": "Against measurements on deposited films, at their measured densities, this method's mean error, and its root-mean-square error in a change, were: Young's modulus 15% high and 31% (9 cases, and 4 with no value); index 31% high and 76% (10 cases, and 7 with no value); dielectric constant κ 4% low and 23% (13 cases, and 1 with no value). Over amorphous materials of all sorts, they were 1% high and 2% for 50 bond lengths, and 1% high and 13% for 53 coordination numbers. The index did no better than predicting no change. No formation energy or thermal conductivity was compared.", "properties": {"Young's modulus": {"bar": "missed, with an error in a change of 31%, against a bar of 22% and 143% for predicting no change", "least_change_taken_as_resolved": "37%"}, "dielectric constant κ": {"bar": "missed, with an error in a change of 23%, against a bar of 15% and 40% for predicting no change", "least_change_taken_as_resolved": "27%"}, "mean bond length": {"bar": "missed, with an error in a change of 2.7% among films, against a bar of 2% and 22% for predicting no change", "least_change_taken_as_resolved": "4%"}, "mean coordination number": {"bar": "missed, with an error in a change of 13% (15% among films), against a bar of 10% and 69% for predicting no change", "least_change_taken_as_resolved": "17%"}}, "failed": {"refractive index": "an error in a change of 76%, against a bar of 3.5% and 18% for predicting no change"}}, "atoms_in_the_cell": {"H": 32, "N": 38, "Si": 53}, "density_g_per_cm3": 2.597, "youngs_modulus_gpa": 162.681, "mean_coordination": 3.648, "mean_bond_length_angstrom": 1.882, "formation_energy_ev_per_atom": -0.486, "pressure_gpa": 5.632, "static_dielectric_constant": 9.181, "refractive_index": 2.773, "bulk_modulus_gpa": 124.841, "shear_modulus_gpa": 63.408, "electronic_dielectric_constant": 5.905, "hse06_gap_between_levels_at_gamma_ev": 1.962, "failures": [], "structure_from_the_learned_potential": {"cubic_cell_side_angstrom": 10.949, "positions_angstrom": {"H": [[6.297, 0.679, 5.626], [2.16, 4.536, 7.805], [0.079, 7.858, 1.294], [0.588, 10.052, 5.615], [4.094, 4.238, 4.58], [7.711, 9.364, 4.655], [3.319, 1.106, 1.632], [8.83, 3.161, 4.439], [3.686, 8.249, 7.042], [5.226, 9.782, 6.362], [1.722, 1.519, 1.273], [1.776, 5.036, 5.505], [9.414, 1.946, 6.674], [2.641, 2.92, 4.293], [3.887, 2.858, 6.407], [4.791, 2.854, 2.293], [9.06, 7.872, 0.889], [8.41, 10.12, 10.547], [0.111, 0.509, 6.973], [9.144, 6.946, 10.067], [3.278, 6.19, 9.437], [9.442, 8.898, 9.093], [8.102, 1.174, 4.964], [2.378, 5.984, 0.087], [6.701, 0.082, 3.868], [6.812, 8.209, 6.602], [7.198, 2.884, 7.272], [5.8, 8.471, 4.541], [10.172, 10.047, 0.395], [3.758, 5.112, 2.673], [8.979, 2.73, 8.699], [7.547, 5.891, 6.184]], "N": [[4.202, 1.015, 4.137], [7.832, 4.727, 10.502], [2.097, 9.052, 0.003], [10.295, 5.117, 4.064], [7.658, 9.613, 2.015], [1.39, 8.995, 3.129], [5.136, 4.785, 0.657], [4.777, 2.385, 6.554], [4.652, 9.834, 10.813], [1.19, 3.379, 10.692], [9.613, 4.369, 6.739], [7.83, 4.486, 2.415], [2.427, 10.283, 8.157], [2.925, 9.782, 5.282], [8.426, 7.244, 3.416], [6.007, 5.877, 4.008], [0.592, 2.647, 8.116], [6.317, 3.008, 4.328], [0.848, 3.358, 2.594], [3.092, 1.909, 9.059], [5.82, 6.448, 9.919], [9.919, 9.873, 3.638], [6.665, 6.999, 1.517], [3.816, 9.739, 2.491], [5.503, 3.5, 9.158], [3.525, 7.373, 3.942], [1.444, 6.169, 10.698], [5.705, 0.668, 1.651], [3.822, 7.263, 1.176], [10.302, 4.832, 9.309], [10.263, 5.044, 1.112], [5.631, 4.83, 6.553], [8.128, 1.625, 2.411], [0.933, 0.63, 10.233], [1.438, 6.184, 2.593], [1.459, 0.729, 3.774], [2.424, 1.343, 6.361], [0.288, 2.691, 5.29]], "Si": [[0.233, 4.932, 2.593], [0.931, 7.474, 7.231], [9.001, 1.844, 0.852], [5.074, 7.2, 4.718], [1.485, 10.072, 9.596], [10.866, 8.528, 9.037], [2.968, 8.967, 3.778], [0.795, 1.76, 6.679], [4.158, 3.416, 1.094], [7.788, 0.477, 10.182], [8.782, 0.708, 6.181], [7.251, 6.115, 2.856], [10.101, 3.554, 8.207], [2.266, 5.604, 6.789], [5.522, 4.472, 4.851], [0.355, 4.864, 10.651], [4.263, 0.444, 2.506], [0.929, 7.777, 10.859], [0.498, 7.611, 2.852], [8.694, 5.827, 7.089], [4.945, 9.126, 9.251], [4.563, 6.215, 6.747], [7.655, 8.298, 0.843], [2.488, 9.108, 6.846], [6.891, 7.977, 9.619], [10.059, 3.887, 5.2], [5.266, 6.479, 0.718], [7.579, 10.875, 7.934], [5.437, 1.704, 5.094], [1.308, 2.443, 3.939], [3.352, 0.795, 7.758], [1.438, 2.142, 9.536], [8.809, 5.681, 9.409], [7.669, 3.023, 3.294], [8.433, 9.0, 3.419], [5.837, 3.407, 7.468], [4.414, 6.944, 8.89], [8.747, 4.198, 0.935], [10.09, 9.939, 5.388], [9.817, 7.771, 6.318], [9.853, 6.785, 4.237], [5.567, 0.383, 10.897], [3.13, 6.415, 2.586], [0.49, 10.487, 2.918], [7.87, 8.557, 7.605], [6.151, 4.685, 10.211], [1.891, 2.971, 1.259], [10.884, 0.365, 0.742], [3.578, 9.016, 0.915], [2.75, 0.484, 4.926], [7.096, 0.219, 2.474], [5.333, 10.605, 7.588], [4.491, 2.263, 10.027]]}}, "structure_relaxed_by_dft": {"cubic_cell_side_angstrom": 10.949, "positions_angstrom": {"H": [[6.379, 0.641, 5.605], [2.299, 4.422, 7.594], [0.044, 7.862, 1.17], [0.556, 10.088, 5.654], [4.1, 4.185, 4.625], [7.723, 9.432, 4.694], [3.267, 1.043, 1.687], [8.828, 3.131, 4.457], [3.778, 8.259, 7.057], [5.304, 9.813, 6.435], [1.75, 1.529, 1.222], [1.916, 5.014, 5.315], [9.427, 2.035, 6.545], [2.68, 2.908, 4.239], [3.897, 2.774, 6.403], [4.495, 2.756, 2.506], [9.011, 7.733, 1.025], [8.376, 10.292, 10.595], [0.063, 0.558, 6.957], [9.551, 7.101, 9.634], [2.927, 6.844, 9.013], [9.589, 9.244, 10.045], [8.135, 1.172, 4.894], [2.418, 5.864, 10.733], [6.755, 0.134, 3.87], [7.445, 8.551, 6.725], [7.209, 2.827, 7.303], [5.813, 8.442, 4.561], [10.117, 10.103, 0.513], [3.696, 5.019, 2.751], [8.876, 2.735, 8.564], [7.568, 6.044, 6.09]], "N": [[4.208, 0.929, 4.181], [7.723, 4.807, 10.485], [2.151, 9.024, 10.908], [10.241, 5.098, 4.001], [7.642, 9.604, 2.03], [1.37, 8.969, 3.065], [5.256, 4.585, 0.921], [4.81, 2.34, 6.536], [4.824, 9.679, 10.867], [1.121, 3.396, 10.656], [9.587, 4.446, 6.695], [7.853, 4.515, 2.423], [2.394, 10.222, 8.143], [2.874, 9.724, 5.29], [8.37, 7.264, 3.489], [5.982, 5.838, 4.015], [0.51, 2.686, 8.107], [6.336, 2.972, 4.325], [0.82, 3.343, 2.555], [3.024, 1.872, 9.074], [5.275, 6.106, 10.002], [9.916, 9.907, 3.619], [6.59, 6.981, 1.511], [3.815, 9.671, 2.494], [5.482, 3.339, 9.213], [3.504, 7.323, 3.981], [1.442, 6.121, 10.652], [5.674, 0.66, 1.68], [3.773, 7.178, 1.236], [10.101, 4.851, 9.333], [10.228, 5.086, 1.074], [5.661, 4.781, 6.599], [8.131, 1.659, 2.38], [0.872, 0.616, 10.215], [1.411, 6.151, 2.563], [1.446, 0.724, 3.805], [2.408, 1.312, 6.396], [0.305, 2.731, 5.265]], "Si": [[0.189, 4.92, 2.547], [1.001, 7.345, 7.361], [8.999, 1.929, 0.832], [5.077, 7.17, 4.73], [1.405, 10.026, 9.558], [10.583, 8.59, 9.119], [2.932, 8.911, 3.777], [0.777, 1.802, 6.671], [4.137, 3.325, 1.201], [7.769, 0.637, 10.213], [8.813, 0.763, 6.132], [7.22, 6.13, 2.859], [9.997, 3.616, 8.192], [2.338, 5.567, 6.634], [5.531, 4.423, 4.878], [0.264, 4.89, 10.579], [4.24, 0.378, 2.544], [0.99, 7.756, 10.719], [0.472, 7.594, 2.678], [8.71, 5.969, 7.012], [5.264, 9.009, 9.297], [4.622, 6.185, 6.763], [7.634, 8.26, 0.862], [2.491, 8.999, 6.873], [7.289, 7.952, 9.563], [10.049, 3.914, 5.184], [5.182, 6.334, 0.763], [7.622, 0.162, 7.97], [5.469, 1.64, 5.094], [1.325, 2.454, 3.916], [3.311, 0.721, 7.804], [1.354, 2.141, 9.517], [8.571, 5.932, 9.353], [7.675, 3.047, 3.278], [8.413, 9.022, 3.445], [5.841, 3.341, 7.507], [4.393, 7.007, 8.85], [8.689, 4.275, 0.874], [10.072, 9.894, 5.388], [10.048, 7.716, 6.223], [9.892, 6.794, 4.157], [5.559, 0.323, 10.934], [3.095, 6.345, 2.63], [0.493, 10.49, 2.912], [8.413, 8.922, 7.849], [6.025, 4.585, 10.282], [1.85, 2.993, 1.204], [10.865, 0.415, 0.755], [3.626, 8.927, 0.906], [2.731, 0.44, 4.963], [7.109, 0.234, 2.452], [5.382, 10.608, 7.689], [4.416, 2.184, 10.067]]}}, "run_times": ["melt and quenches on learned NEPs in LAMMPS, and an anneal on PET-MAD-S 1.6, 6 runs (122 to 123 atoms): 3,406 to 6,017 s each on 4 vCPUs (AMD EPYC, Intel Xeon).", "r²SCAN+rVV10 relaxation in VASP, 6 runs (122 to 123 atoms): 506 to 2,365 s each on 16 vCPUs (AMD EPYC, Intel Xeon).", "r²SCAN response to a field in VASP, 4 runs (122 to 123 atoms): 752 to 1,958 s each on 16 vCPUs (AMD EPYC, Intel Xeon).", "r²SCAN+rVV10 force constants in VASP, 4 runs (122 to 123 atoms): 385 to 659 s each on 16 vCPUs (AMD EPYC, Intel Xeon).", "r²SCAN+rVV10 elastic constants in VASP, 6 runs (122 to 123 atoms): 673 to 1,348 s each on 16 vCPUs (AMD EPYC, Intel Xeon).", "HSE06 levels in VASP, 4 runs (122 to 123 atoms): 113 to 219 s each on 16 vCPUs (AMD EPYC, Intel Xeon).", "r²SCAN optical spectrum in VASP, 4 runs (122 to 123 atoms): 390 to 584 s each on 16 vCPUs (AMD EPYC, Intel Xeon)."]}